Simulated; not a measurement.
{"step": "CH3CH2C* → CH3CHC* + H*", "face": "C54-TiSi₂(131)", "about": "Part of a network of reactions for the thermal atomic layer deposition of TiSi2 on itself. The slab was cut from the crystal at rev-vdW-DF2's lattice (a = 4.805, b = 8.267, c = 8.541 Å), and is 7.5 Å thick, with its lowest 50% of atoms held and Si and Ti outermost. In rev-vdW-DF2 its surface energy is 10% above that of the lowest face that was tried, (111), at chemical potentials midway between those of the film's equilibria with its two neighbouring solids. In rev-vdW-DF2's tests of this slab with Cl, CO and an adatom, a finer k-mesh than the energies' moved an energy of adsorption by up to 0.01 eV (0.8%), a wider cell (where the site was the same) by 0.008 eV (0.5%), and more held layers by 0.01 eV (0.7%), where the percentages are of those energies' mean size. By rev-vdW-DF2's static energies this ending would take up more Si even at the film's Si-poor limit, so a lone fragment here binds to a face that would probably be partly covered. The film is taken to be this form of the crystal, though it may grow in another, or be amorphous.", "method": "Plane-wave PAW DFT in our DFT code. rev-vdW-DF2 made the structures and vibrations, from starts that learned potentials proposed, and r²SCAN+rVV10, optB88-vdW and RPBE are single points on those structures. optB88-vdW is close kin to rev-vdW-DF2, so their agreement shows little, and RPBE has no dispersion, so it binds large fragments too weakly. A star marks what is adsorbed. Each fragment is alone in its cell on a clean face, where a film that grows is crowded and rough. Energies are electronic, with no zero-point energy unless they say so. The slab is Ti24Si48, with its lowest 36 atoms held, in a cell of 1.11 nm² by 25 Å, with a dipole correction. Its k-mesh is 2×2 shifted for structures and 3×3 shifted for energies, which are extrapolated from a Gaussian smearing of 0.2 eV. Each energy had a search for lower electronic states. rev-vdW-DF2's also tested for a magnet, and the other methods have spin only where it found one. Wavenumbers are with the slab held still, so by the reduced mass the stretch of a bond to one of its atoms is too low, by up to about half where that atom is much the lighter. Reactants and products are each at their lowest found, and apart, from runs that aren't among those timed here. Atoms count as bonded within 1.22 times the sum of their covalent radii plus 0.1 Å, and hollows of different stacking aren't told apart.", "search": "The learned potential PET-MAD began 18 scans and 40 guesses with the bonds half made, and refined the lowest, which it also tried at 24 other places. Another learned potential climbed from 32 copies of the lowest tops. DFT tried 4 of the lowest paths, and a lower one may exist. Moves between sites and conformers are taken to be faster than the step. One calculator jumped between all these structures, which is the likely cause of any warning on its trajectory's energy.", "known_errors": ["Against 15 barriers of small molecules on Ru, Rh, Ir and NiAl, derived from measurements (three are those of functionals that match molecular beams, one of them RPBE), the mean absolute error was 0.41 eV (46% of the mean size) in rev-vdW-DF2, 0.50 (55%) in r²SCAN+rVV10, 0.35 (39%) in optB88-vdW and 0.16 (18%) in RPBE. On average rev-vdW-DF2 put the 7 from the gas 0.56 eV (77%) too low, the 5 splittings on the surface 0.29 eV (31%) too low and the 3 recombinations 0.28 eV (22%) too high. In rev-vdW-DF2, 29 differences between them of over 0.2 eV (0.87 on average) were 58% off, and 86% had the right sign. So rev-vdW-DF2 missed our pass mark (0.2 eV and 25%, with differences under 50% off and 85% right in sign). RPBE met it. Trends between faces are barely tested. No measured case had a halogen, a precursor or a large ligand, or was on Mo or a silicide.", "A random 162 steps were searched again on PET-MAD alone, about three times as hard and from another seed. In rev-vdW-DF2 its top was over 0.1 eV lower (about 14% of a typical barrier) in 24, and that much higher in 11. Only 10 of the lower ones were converged saddles that lead to the products, and those were at most 0.5 eV lower.", "As a test of the program alone, VASP made r²SCAN+rVV10 single points on the same structures for 1099 steps of smaller fragments without spin. Its barriers differed from our DFT code's by a mean 0.004 eV (0.6% of their mean size), and by at most 0.03."], "outcome": "The top is a saddle that was converged on DFT's forces, with a negative curvature along its mode. DFT relaxations from its two sides gave the structures before and after it. Those could stop at 0.05 eV/Å, so either may be a shelf and no true minimum.", "top_above_the_reactants_eV": {"rev-vdW-DF2": 0.6, "r²SCAN+rVV10": 0.69, "optB88-vdW": 0.69, "RPBE": 0.57, "range": "0.12 eV, 19% of their mean size (0.09 eV without RPBE)"}, "reaction_energy_eV": {"rev-vdW-DF2": 0.19, "r²SCAN+rVV10": 0.31, "optB88-vdW": 0.22, "RPBE": 0.15, "range": "0.16 eV, 74% of their mean size (0.12 eV without RPBE)", "signs": "agree"}, "rates": {"about": "By transition-state theory, at kT/h over the highest in free energy of the top and the two sides, with no tunnelling, diffusion or count of equivalent paths. Where two fragments meet, a constant is per site, and is to be multiplied by both coverages. The adsorbate's atoms vibrate harmonically on a rigid slab, with imaginary modes and those under 50 cm⁻¹ raised to that, which understates the entropy of what is loosely bound.", "°C": [200, 300, 400], "forward": {"rev-vdW-DF2_zero_point_change_to_the_top_eV": -0.16, "rev-vdW-DF2_prefactor_over_the_top_at_300_°C_per_s": "1.0e+13", "log10_rate_constant_per_s": {"rev-vdW-DF2": [8.3, 9.2, 9.8], "r²SCAN+rVV10": [7.3, 8.4, 9.1], "optB88-vdW": [7.3, 8.4, 9.2], "RPBE": [8.5, 9.4, 10.0], "range": [1.2, 1.0, 0.9], "range_without_RPBE": [1.0, 0.8, 0.7]}}, "backward": {"rev-vdW-DF2_zero_point_change_to_the_top_eV": -0.02, "rev-vdW-DF2_prefactor_over_the_top_at_300_°C_per_s": "7.2e+12", "log10_rate_constant_per_s": {"rev-vdW-DF2": [8.7, 9.4, 10.0], "r²SCAN+rVV10": [9.1, 9.8, 10.3], "optB88-vdW": [8.1, 9.0, 9.6], "RPBE": [8.5, 9.3, 9.9], "range": [1.0, 0.8, 0.7], "range_without_RPBE": [1.0, 0.8, 0.7]}}}, "in_rev-vdW-DF2": {"apart": {"CH3CH2C*": "C to 2 Si and 2 Ti; C to 1 Ti", "CH3CHC*": "C to 2 Si and 1 Ti; C to 1 Ti", "H*": "H to 2 Ti"}, "along_the_path": {"before": {"eV_against_the_top_on_the_structures_mesh": -0.32, "parting_C2–H4_Å": 1.17, "bonded": "C to 2 Si and 1 Ti; C to 1 Ti; H to 1 Ti"}, "top": {"eV_against_the_top_on_the_structures_mesh": 0.0, "parting_C2–H4_Å": 1.65, "bonded": "C to 2 Si and 1 Ti; C to 1 Ti; H to 1 Si and 1 Ti"}, "after": {"eV_against_the_top_on_the_structures_mesh": -0.14, "parting_C2–H4_Å": 2.39, "bonded": "C to 2 Si and 1 Ti; C to 1 Ti; H to 1 Si and 2 Ti"}}, "at_the_top": {"bonds_to_the_slab_Å": {"C1–Si(s)": [1.88, 1.9], "C1–Ti(s)": [2.22], "C2–Ti(s)": [2.47], "H4–Si(s)": [1.85], "H4–Ti(s)": [1.86]}, "own_bonds_Å": {"C1–C2": 1.42, "C2–H3": 1.1, "C2–C5": 1.51, "C5–H6": 1.1, "C5–H7": 1.1, "C5–H8": 1.1}, "bader_charge_e": -1.88, "bader_charges_e": {"C1": -1.55, "C2": -0.1, "H3": 0.01, "H4": -0.29, "C5": 0.03, "H6": 0.0, "H7": 0.01, "H8": -0.0}, "work_function_eV": {"clean": 4.38, "with_it": 4.0}, "d_band_centre_of_the_bonded_atoms_when_clean_eV": 1.23, "largest_move_of_a_slab_atom_Å": 0.2, "wavenumbers_cm-1": "776i 108 140 174 276 328 403 490 603 682 912 961 1042 1072 1225 1347 1356 1422 1429 1456 2926 2939 2990 3004", "structure_Å": "C1 0.00 0.00 1.05; C2 0.49 1.04 1.88; H3 -0.27 1.70 2.32; H4 1.18 2.24 0.98; C5 1.71 0.85 2.76; H6 2.15 1.81 3.06; H7 1.41 0.31 3.67; H8 2.49 0.26 2.26; Ti(s) 0.54 1.43 -0.56; Si(s) 1.06 -1.22 0.05; Si(s) -1.62 0.00 0.10; Si(s) 2.14 3.32 -0.18"}}, "run_times": ["a search for a fragment's poses with the learned potential PET-MAD (80 atoms): 616 s on 16 vCPUs (Intel Xeon).", "a search for a step's saddles with the learned potential PET-MAD (80 atoms): 1,279 s on 16 vCPUs (Intel Xeon).", "rev-vdW-DF2 search for a saddle and its ends in our DFT code, with the learned potential PET-MAD choosing the steps, 2 runs (80 atoms): 268 to 1,043 s each on 16 vCPUs (AMD EPYC, Intel Xeon).", "rev-vdW-DF2 relaxation of a slab in our DFT code (72 atoms): 31 s on 16 vCPUs (AMD EPYC).", "rev-vdW-DF2 single point on a slab in our DFT code, with a search for lower electronic states, 3 runs (72 to 80 atoms): 14 to 344 s each on 16 vCPUs (AMD EPYC, Intel Xeon).", "r²SCAN+rVV10 single point on a slab in our DFT code, with a search for lower electronic states, 2 runs (72 to 80 atoms): 97 to 104 s each on 16 vCPUs (AMD EPYC).", "optB88-vdW single point on a slab in our DFT code, with a search for lower electronic states, 2 runs (72 to 80 atoms): 31 to 45 s each on 16 vCPUs (AMD EPYC).", "RPBE single point on a slab in our DFT code, with a search for lower electronic states, 2 runs (72 to 80 atoms): 30 to 40 s each on 16 vCPUs (AMD EPYC, Intel Xeon).", "searches for saddles and their ends with a learned potential, and not DFT (80 atoms): 32 s on one shared H100.", "rev-vdW-DF2 force constants of an adsorbate by finite differences in our DFT code, 2 runs (80 atoms): 218 to 280 s each on 16 vCPUs (AMD EPYC)."]}